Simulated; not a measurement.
{"formula": "Cu(OH)F", "space_group": "P2_1/c", "property": "Bader charges", "method": {"name": "r²SCAN+U+rVV10 (U = 3 eV on Cu), with Bader's analysis of the density", "program": "our DFT code", "known_error": "In our tests on over 100 crystals, our DFT code's and VASP's mean charges of an element differed by 0.01 e in the median, and by about 0.3 e at most, in perchlorates, where our DFT code's match a calculation with all the electrons."}, "notes": ["A Bader charge is not an oxidation state: in a salt it's usually smaller, and in an alloy it also counts how the atoms share the space.", "Our own script averages the atoms' charges, and gives any maximum of the density on a bond between two like atoms of a non-metal or metalloid to those atoms.", "The remaining notes are on the crystal's structure and ground state.", "In our tests on ten oxides and oxychlorides of divalent Cu, the gap in r²SCAN with a U missed measured ones by 0.4 eV on average, and was from 1.0 too narrow to 0.4 too wide.", "r²SCAN+U+rVV10 can choose the wrong magnetic order, or give one to a crystal that really has none."], "structure": {"cell": {"a": 5.041, "b": 6.3, "c": 5.269, "beta": 113.06}, "sites": [["Cu", "4e", 0.0086, 0.1208, 0.2423], ["O", "4e", 0.1789, 0.637, 0.6635], ["H", "4e", 0.3923, 0.6357, 0.7484], ["F", "4e", 0.2671, 0.1148, 0.6301]], "relaxed_in": "r²SCAN+U+rVV10 (U = 3 eV on Cu)", "starting_structure": "a measured one from the Crystallography Open Database"}, "values": {"mean_charges_e": {"Cu": 1.33, "O": -1.21, "H": 0.66, "F": -0.78}, "mean_basin_volumes_Å3": {"Cu": 9.4, "O": 13.3, "H": 1.5, "F": 14.3}}, "ground_state": {"method": "r²SCAN+U+rVV10", "program": "our DFT code", "energy_above_hull_meV_per_atom": 0, "magnetic_order": "antiferromagnetic"}, "run_times": {"this_property": ["Our DFT code, r²SCAN+U+rVV10 single point with Bader charges (32 atoms, 126 k-points, spin-polarised): 68 s on 16 vCPUs (AMD EPYC)."]}}